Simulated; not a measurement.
{"formula": "Cr2CoB2", "space_group": "P4/mbm", "property": "magnetic ordering temperature, exchange couplings and magnons", "method": {"name": "r²SCAN linear response, with a classical Monte Carlo", "program": "The DFT code and UppASD 6.0.2"}, "notes": ["The spins are turned slightly, with all the electrons free to relax, and the energy is mapped on E = −Σ J e·e over pairs of unit vectors, so a positive J favours parallel spins.", "The model leaves out anisotropy, which can hold a collinear order against a small gain.", "The Curie–Weiss temperature is much rougher than an ordering temperature, and can have the wrong sign where couplings compete.", "A coupling's neighbours are the number of such pairs that an atom of its first site has, on average.", "The remaining notes are on the crystal's structure and ground state.", "r²SCAN puts the magnetic metals Cr, Fe and Co too low in energy beside many of their compounds, so one that has been made can seem unstable, most of all where that element is among its competing phases.", "r²SCAN can give a metal moments that are too large, or that the real one lacks, and can choose the wrong order."], "caution": "Some of these results are doubtful; see the notes after them.", "structure": {"cell": {"a": 5.488, "c": 2.973}, "sites": [["Cr", "4g", 0.1735, 0.6735, 0], ["Co", "2b", 0, 0, 0.5], ["B", "4h", 0.3845, 0.8845, 0.5]], "relaxed_in": "r²SCAN", "starting_structure": "a calculated one from the Alexandria database"}, "values": {"curie_temperature_K": null, "mean_field_temperature_K": 1370, "curie_weiss_temperature_K": 1340, "model_keeps_the_order": false, "magnon_bandwidth_meV": null, "mean_spins_with_what_they_induce_μB": {"Cr": 1.48, "Co": 1.68}, "chief_couplings": [{"pair": "Cr–Co", "distance_Å": 2.52, "neighbours": 4, "J_meV": 59.5}, {"pair": "Cr–Co", "distance_Å": 4.1, "neighbours": 4, "J_meV": 9.0}, {"pair": "Cr–Cr", "distance_Å": 2.69, "neighbours": 1, "J_meV": 8.9}, {"pair": "Cr–Cr", "distance_Å": 2.87, "neighbours": 4, "J_meV": -21.1}, {"pair": "Cr–Cr", "distance_Å": 2.97, "neighbours": 2, "J_meV": -18.3}, {"pair": "Cr–Cr", "distance_Å": 4.13, "neighbours": 8, "J_meV": 10.6}, {"pair": "Cr–Cr", "distance_Å": 5.03, "neighbours": 4, "J_meV": -9.0}, {"pair": "Cr–Cr", "distance_Å": 5.95, "neighbours": 2, "J_meV": 9.0}, {"pair": "Co–Co", "distance_Å": 2.97, "neighbours": 2, "J_meV": -1.0}, {"pair": "Co–Co", "distance_Å": 3.88, "neighbours": 4, "J_meV": -5.7}]}, "ground_state": {"method": "r²SCAN", "program": "dft", "energy_above_hull_meV_per_atom": 25, "magnetic_order": "ferromagnetic"}, "notes_on_the_results": {"notes": ["In this calculation it is a metal.", "All of one atom's couplings add up to: Cr +245, Co +510 meV. The model fades them out between 12 and 24 Å, and each sum is of the faded ones, though the chief couplings are given whole.", "Cooled in UppASD, the model ends in a spiral or canted state, 1.2 meV per spin below this order. That gain is 0.7% of the cooled state's energy. In that state the Cr–Co pairs at 2.52 Å that are parallel in this order have a mean cosine of +0.89, and the Cr–Cr pairs at 2.87 Å that are parallel in this order have a mean cosine of +0.59.", "In a classical Monte Carlo (UppASD) the cooled state orders at 975 K, against 1370 K in mean field. Since that state isn't the collinear order that was calculated, only the mean-field figure, which is nearly the same for both, is given as a value.", "The response is on a k-mesh of 1,000 points, with a smearing of 0.1 eV.", "A metal's distant couplings converge slowly. In our test on 142 metals of up to 16 atoms, by the force theorem, a k-mesh 1.5 times as fine, with the couplings faded out by 36 Å, changed the mean-field temperature by a median 1%. It changed those stiffnesses and magnon speeds that we would give as values by a median 3%, and one in ten by over 14%, and it reversed the order's stability against small turns in 9 of the metals."]}, "run_times": {"this_property": ["r²SCAN single point (10 atoms, 160 k-points, spin-polarised, light settings): 9 s on 4 vCPUs (AMD EPYC).", "r²SCAN single point with exchange couplings (10 atoms, 1,000 k-points, spin-polarised): 24 min on 4 vCPUs (Intel Xeon).", "UppASD, classical Heisenberg Monte Carlo temperature scan with the model's ground state (6 spins and 11,580 couplings per cell, supercells of some thousands of spins): 21 min on 4 vCPUs (AMD EPYC).", "Together these used 3.0 vCPU-hours."]}}